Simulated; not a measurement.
{"property": "hyperfine couplings of a paramagnetic defect, as ESR and ENDOR would see them", "host": "4H-SiC", "formula": "SiC", "defect": "a vacancy of C", "symbol": "v_C", "charge": -1, "spin_S": "1/2", "lies_on": "the quasi-cubic site of C", "method": "Every coupling is calculated by DFT, and not measured, in the plane-wave PAW program VASP 6.6.1 (a patched build), with the tensors as in Szász, Hornos, Marsman and Gali (Phys. Rev. B 88, 075202). Each is under its method's name: the screened hybrid HSE06; DD-PBE0, an unscreened hybrid with a share of 1/ε∞ = 0.151 of exact exchange (with ε∞ from r²SCAN in our DFT code); the meta-GGA r²SCAN; or the GGA PBEsol. With less exact exchange a trapped carrier tends to spread further. The cell has 160 sites, on r²SCAN's lattice from our DFT code, with the Γ point alone, a cutoff of 400 eV and the PAW files C and Si_GW. The starting structure and the spin came from an earlier search over sites, shapes and spins, in r²SCAN and HSE06 in our DFT code. HSE06 relaxed it at that spin, aiming at forces under 0.05 eV/Å. Each method was then made self-consistent at that one structure and spin, from HSE06's orbitals. To show the one k-point's error, which is probably smaller in the hybrids, PBEsol was also run on a 2×2×2 Monkhorst–Pack mesh. The contact term includes VASP's perturbative term for the core's polarisation at C, which VASP finds with a GGA's potential in every method. It leaves out the frozen core's polarisation at Si. The calculation is scalar-relativistic, with no spin–orbit coupling, and so has no g shift and no orbital term. It has no vibrations either. Nuclear spins, moments and abundances are from EasySpin's table, after Stone (IAEA INDC(NDS)-0658 and 0650).", "lab_check": "For nuclei other than transition-metal guests' own, the method passed its check against 73 measured couplings of 45 centres: HSE06's median error in a coupling's size was 7%, with 65 within 30%. DD-PBE0's was 7%, r²SCAN's 10% and PBEsol's 19%. HSE06's median error in 16 measured quadrupole couplings' sizes was 8%, and 58 of 71 centres had the point group of their source's model. Signs weren't checked, and many of the measured values were read from abstracts or from others' tables. Another 8 measured centres have no finished calculation.", "known_error": "In tests in HSE06 on a few centres, the largest coupling of the atom with the most spin changed by up to 7% in a cell twice as large (5 centres, in SiC, AlN, Si₃N₄ and HfO₂), by up to 3% with a higher cutoff and finer grids (9 centres), and by under 1% when relaxed further (10). In the first two of those tests, weaker couplings changed by up to 11% and 6%. All of those were at the Γ point. For five more centres in smaller cells of InGaZnO₄, In₂O₃ and ZnO, three of them at a mean-value point, the higher cutoff and finer grids changed none by over 4%. In narrower gaps the spin reaches further, and the errors are larger: for Se⁺ in Si, in PBEsol, 512 sites on a mesh changed the nearest Si's coupling by about 20%, and a weaker one by over a factor of two. Each PAW file was tested on a few small radicals or free ions, against all-electron X2C in PySCF in the same functional, with the coupling's operator by our own code. Each isotope below has VASP's error in a for the worst test with s-like spin, and for the worst with pure p or d spin, whose a comes from polarisation alone, where there was such a test. Those errors are percentages of the all-electron HSE06 value, and a positive one lies on the side away from zero. With p or d spin, much of r²SCAN's and PBEsol's difference from HSE06 in a is this error in the core's treatment, so b and the atoms' spins compare the functionals more fairly. The field gradients weren't tested in that way. Quadrupole couplings of B, Zn, Ga, Ge and In may be somewhat off. Searching 61 defects again, with three times the random moves, found a lower state at 7 of their 183 stable charges (4%).", "definitions": "Couplings are for H = S·A·I, with the state's whole spin S, and include the sign of the isotope's magnetic moment. The isotropic part a is the contact term. The axial part b is half of the dipolar principal value of largest size, so an axial tensor has a + 2b along its axis and a − b across it. At g = 2, 28.0 MHz splits a line by 1 mT. Vzz is the electric field gradient's principal value of largest size, and η is |Vxx − Vyy|/|Vzz|. In the methods other than HSE06, b and Vzz are from the principal values whose axes lie nearest to HSE06's. An atom's spin is the net spin, in electrons, of all the space that is nearer to it than to any other atom, so a vacancy's is shared among its neighbours. The parts by angular momentum are those within its PAW sphere, which misses much of a diffuse orbital and can take in some of a neighbour's. Places are in Å from the defect's middle. They and the axes are in the Cartesian frame of the primitive cell below. A small v is a vacancy.", "structure_in_HSE06": {"in_words": "A 4-fold site of C is empty. Of the host's other atoms, these have drawn together: Si–Si from 3.08 to 2.55 Å.", "atoms_as_element_x_y_z_spin": ["Si 1.30 -0.72 0.38 0.11", "Si 0.19 -0.11 -1.83 0.04", "Si 0.03 1.72 0.71 0.23", "Si -1.50 -0.88 0.70 0.23"]}, "spin_on_all_atoms_by_element": {"HSE06": {"C": 0.29, "Si": 0.71}, "DD-PBE0": {"C": 0.3, "Si": 0.7}, "r²SCAN": {"C": 0.29, "Si": 0.71}, "PBEsol": {"C": 0.32, "Si": 0.68}, "PBEsol on the mesh": {"C": 0.32, "Si": 0.68}}, "isotopes": {"²⁹Si": {"I": "1/2", "γ/2π_MHz/T": -8.465, "natural_abundance_percent": 4.6832, "tests_on_radicals": {"with s-like spin": {"all_electron_a_in_HSE06_MHz": -416, "VASP's_error_percent": {"HSE06": 1, "r²SCAN": -5, "PBEsol": 2}}, "with pure p spin": {"all_electron_a_in_HSE06_MHz": -145, "VASP's_error_percent": {"HSE06": 3, "r²SCAN": -15, "PBEsol": 8}}, "VASP's_error_in_b_in_HSE06_percent": -1}}, "¹³C": {"I": "1/2", "γ/2π_MHz/T": 10.708, "natural_abundance_percent": 1.07, "tests_on_radicals": {"with s-like spin": {"all_electron_a_in_HSE06_MHz": 288, "VASP's_error_percent": {"HSE06": 1, "r²SCAN": 9, "PBEsol": 5}}, "with pure p spin": {"all_electron_a_in_HSE06_MHz": 83.2, "VASP's_error_percent": {"HSE06": 5, "r²SCAN": 40, "PBEsol": 19}}, "VASP's_error_in_b_in_HSE06_percent": 3}}}, "about_the_shells": "No symmetry was imposed on the runs. The approximate point group has those of the crystal's operations that keep the nearby atoms within 0.07 Å (0.2 Å in a flexible network, if its bonds match), and the main spins and their couplings within 15%, in HSE06 or on a mesh if one was run. Spins and tensors are averaged over it, since the supercell and its k-point often have less symmetry than the defect. Where they split like nuclei by more than that, the group found is too low. A shell is the nuclei of one element that lie about as far from the defect's middle and whose principal values match within about 5% of the largest, by symmetry or by chance. Its values are their mean, and its place, neighbours and axis are those of one of them. Only the defect's own atoms, those with the most spin and the most strongly coupled are given, and none that lies nearly as close to the defect's image in the next cell. The values are for one frozen structure, whose spin can be gathered on fewer atoms than ESR finds. A real centre that hops or tunnels between like distortions shows their average, and one on another of the host's sites may differ.", "approximate_point_group": "Cs", "shells": [{"nucleus": "²⁹Si", "count": 2, "role": "the one with the most spin in HSE06", "place_Å": "0.03 1.72 0.71", "neighbours": "3 C at 1.88 to 1.93 Å", "spin_on_each_atom": {"HSE06": 0.232, "DD-PBE0": 0.225, "r²SCAN": 0.23, "PBEsol": 0.209, "PBEsol on the mesh": 0.21}, "spin_in_its_sphere_in_HSE06": {"s": 0.033, "p": 0.083, "d": 0.004}, "isotropic_a_MHz": {"HSE06": -294, "DD-PBE0": -279, "r²SCAN": -306, "PBEsol": -251, "PBEsol on the mesh": -259}, "axial_b_MHz": {"HSE06": -28.6, "DD-PBE0": -27.6, "r²SCAN": -28.4, "PBEsol": -24.8, "PBEsol on the mesh": -24.9}, "principal_values_in_HSE06_MHz": [-351, -267, -263], "axis_of_b_in_HSE06": "-0.18 0.92 0.34"}, {"nucleus": "¹³C", "count": 2, "place_Å": "1.54 2.67 0.00", "from_the_nearest_atom_with_the_most_spin_Å": 1.93, "neighbours": "4 Si at 1.87 to 1.93 Å", "spin_on_each_atom": {"HSE06": 0.058, "DD-PBE0": 0.057, "r²SCAN": 0.058, "PBEsol": 0.056, "PBEsol on the mesh": 0.058}, "spin_in_its_sphere_in_HSE06": {"s": 0.006, "p": 0.025}, "isotropic_a_MHz": {"HSE06": 40.6, "DD-PBE0": 39.1, "r²SCAN": 46.0, "PBEsol": 35.7, "PBEsol on the mesh": 36.0}, "core's_part_of_a_in_HSE06_MHz": -4.4, "axial_b_MHz": {"HSE06": 4.98, "DD-PBE0": 4.94, "r²SCAN": 5.12, "PBEsol": 4.71, "PBEsol on the mesh": 4.98}, "principal_values_in_HSE06_MHz": [50.6, 35.8, 35.5], "axis_of_b_in_HSE06": "0.58 0.80 -0.15"}, {"nucleus": "²⁹Si", "count": 2, "place_Å": "-3.08 -3.56 0.63", "from_the_nearest_atom_with_the_most_spin_Å": 3.11, "neighbours": "4 C at 1.88 to 1.90 Å", "spin_on_each_atom": {"HSE06": 0.018, "DD-PBE0": 0.019, "r²SCAN": 0.019, "PBEsol": 0.02, "PBEsol on the mesh": 0.02}, "spin_in_its_sphere_in_HSE06": {"s": 0.003, "p": 0.006, "d": 0.003}, "isotropic_a_MHz": {"HSE06": -26.1, "DD-PBE0": -26.2, "r²SCAN": -28.1, "PBEsol": -26.4, "PBEsol on the mesh": -27.2}, "axial_b_MHz": {"HSE06": -2.44, "DD-PBE0": -2.41, "r²SCAN": -2.59, "PBEsol": -2.3, "PBEsol on the mesh": -2.3}, "principal_values_in_HSE06_MHz": [-30.9, -24.1, -23.2], "axis_of_b_in_HSE06": "0.87 0.20 -0.45"}, {"nucleus": "¹³C", "count": 2, "place_Å": "3.05 0.03 -0.03", "from_the_nearest_atom_with_the_most_spin_Å": 3.54, "neighbours": "4 Si at 1.87 to 1.95 Å", "spin_on_each_atom": {"HSE06": 0.032, "DD-PBE0": 0.032, "r²SCAN": 0.031, "PBEsol": 0.032, "PBEsol on the mesh": 0.031}, "spin_in_its_sphere_in_HSE06": {"s": 0.004, "p": 0.017}, "isotropic_a_MHz": {"HSE06": 21.7, "DD-PBE0": 20.8, "r²SCAN": 24.0, "PBEsol": 18.9, "PBEsol on the mesh": 21.1}, "core's_part_of_a_in_HSE06_MHz": -3.05, "axial_b_MHz": {"HSE06": 3.22, "DD-PBE0": 3.23, "r²SCAN": 3.21, "PBEsol": 3.25, "PBEsol on the mesh": 2.97}, "principal_values_in_HSE06_MHz": [28.1, 18.6, 18.3], "axis_of_b_in_HSE06": "0.88 0.40 -0.25"}, {"nucleus": "²⁹Si", "count": 1, "caution": "Some of these results are doubtful; see the notes after them.", "place_Å": "1.30 -0.72 0.38", "from_the_nearest_atom_with_the_most_spin_Å": 2.77, "neighbours": "3 C at 1.95 to 2.07 Å and 1 Si at 2.55 Å", "spin_on_each_atom": {"HSE06": 0.109, "DD-PBE0": 0.108, "r²SCAN": 0.107, "PBEsol": 0.105, "PBEsol on the mesh": 0.104}, "spin_in_its_sphere_in_HSE06": {"s": -0.002, "p": 0.005, "d": 0.022}, "isotropic_a_MHz": {"HSE06": 16.8, "DD-PBE0": 13.0, "r²SCAN": 19.7, "PBEsol": -2.07, "PBEsol on the mesh": 1.18}, "axial_b_MHz": {"HSE06": -3.49, "DD-PBE0": -3.5, "r²SCAN": -4.31, "PBEsol": -3.24, "PBEsol on the mesh": -3.53}, "principal_values_in_HSE06_MHz": [21.2, 19.3, 9.82], "axis_of_b_in_HSE06": "0.50 0.87 0.00", "notes_on_the_results": {"caution": ["Between the one k-point and the mesh, PBEsol differs by over a third in this shell's largest hyperfine coupling, so every method is rough there."]}}, {"nucleus": "¹³C", "count": 2, "place_Å": "-0.01 1.81 2.59", "from_the_nearest_atom_with_the_most_spin_Å": 1.88, "neighbours": "4 Si at 1.86 to 1.89 Å", "spin_on_each_atom": {"HSE06": 0.015, "DD-PBE0": 0.016, "r²SCAN": 0.014, "PBEsol": 0.017, "PBEsol on the mesh": 0.017}, "spin_in_its_sphere_in_HSE06": {"s": 0.001, "p": 0.006}, "isotropic_a_MHz": {"HSE06": 5.96, "DD-PBE0": 5.86, "r²SCAN": 6.76, "PBEsol": 5.55, "PBEsol on the mesh": 5.09}, "core's_part_of_a_in_HSE06_MHz": -1.2, "axial_b_MHz": {"HSE06": 1.75, "DD-PBE0": 1.76, "r²SCAN": 1.72, "PBEsol": 1.75, "PBEsol on the mesh": 1.82}, "principal_values_in_HSE06_MHz": [9.46, 4.34, 4.08], "axis_of_b_in_HSE06": "-0.04 0.76 0.65"}, {"nucleus": "¹³C", "count": 2, "place_Å": "3.08 5.34 0.00", "from_the_nearest_atom_with_the_most_spin_Å": 4.79, "neighbours": "4 Si at 1.88 to 1.89 Å", "spin_on_each_atom": {"HSE06": 0.012, "DD-PBE0": 0.012, "r²SCAN": 0.013, "PBEsol": 0.013, "PBEsol on the mesh": 0.013}, "spin_in_its_sphere_in_HSE06": {"s": 0.001, "p": 0.006}, "isotropic_a_MHz": {"PBEsol": 7.21, "PBEsol on the mesh": 12.2}, "core's_part_of_a_in_HSE06_MHz": -1.13, "axial_b_MHz": {"HSE06": 1.17, "DD-PBE0": 1.19, "r²SCAN": 1.24, "PBEsol": 1.24, "PBEsol on the mesh": 1.06}, "principal_values_in_HSE06_MHz": [9.33, 5.92, 5.74], "axis_of_b_in_HSE06": "0.69 0.71 -0.15"}, {"nucleus": "¹³C", "count": 2, "place_Å": "0.01 -1.84 -2.57", "from_the_nearest_atom_with_the_most_spin_Å": 3.73, "neighbours": "4 Si at 1.86 to 1.89 Å", "spin_on_each_atom": {"HSE06": 0.009, "DD-PBE0": 0.009, "r²SCAN": 0.01, "PBEsol": 0.01, "PBEsol on the mesh": 0.01}, "spin_in_its_sphere_in_HSE06": {"p": 0.005}, "isotropic_a_MHz": {"HSE06": 2.18, "DD-PBE0": 2.0, "r²SCAN": 3.46, "PBEsol": 1.37, "PBEsol on the mesh": 1.5}, "core's_part_of_a_in_HSE06_MHz": -1.01, "axial_b_MHz": {"HSE06": 1.03, "DD-PBE0": 1.05, "r²SCAN": 1.1, "PBEsol": 1.09, "PBEsol on the mesh": 1.15}, "principal_values_in_HSE06_MHz": [4.24, 1.35, 0.95], "axis_of_b_in_HSE06": "-0.08 0.89 0.45"}], "agreement_between_methods": {"about": "Each is against HSE06. The overlap is 1 − Σ|s − s′|/Σ(|s| + |s′|) over all atoms, and is 1 where their spins are the same. The counts and the mean are over the shells above that have a principal value of 5 MHz or more in HSE06, and the mean is of the changes' sizes, in the principal value whose axis lies nearest to that of HSE06's largest.", "DD-PBE0": {"overlap_of_the_atoms'_spins": 0.99, "shells_with_the_same_sign_of_a": "7 of 7", "same_strongest_shell": true, "mean_change_in_the_largest_principal_value_percent": 4}, "r²SCAN": {"overlap_of_the_atoms'_spins": 0.98, "shells_with_the_same_sign_of_a": "7 of 7", "same_strongest_shell": true, "mean_change_in_the_largest_principal_value_percent": 10}, "PBEsol": {"overlap_of_the_atoms'_spins": 0.95, "shells_with_the_same_sign_of_a": "6 of 7", "same_strongest_shell": true, "mean_change_in_the_largest_principal_value_percent": 19}}, "host_crystal": {"space_group": "P6_3mc", "primitive_cell_Å": ["3.0779 0.0000 0.0000", "-1.5390 2.6655 0.0000", "0.0000 0.0000 10.0772"], "supercell_matrix": [[0, 4, 0], [2, -1, -1], [-5, -2, 0]], "nearest_image_Å": 12.3}, "run_times": ["a rough start in PBEsol or PBEsol+U, an HSE06 relaxation, and the couplings in HSE06 and then in the three other methods, and in PBEsol on a mesh, in VASP (159 atoms): 4,869 s on 16 vCPUs (AMD EPYC)."]}